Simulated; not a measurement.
{"step": "Si3H8* → SiH3SiHSiH3* + H*", "covered_by": "PF3*, 7 in the cell, or 4.4 a nm²", "face": "PtSi(011)", "about": "Part of a network of reactions for the thermal atomic layer deposition of PtSi on itself. The slab was cut from the crystal at rev-vdW-DF2's lattice (a = 5.657, b = 3.626, c = 5.967 Å), and is 8.2 Å thick, with its lowest 50% of atoms held and Si outermost. In rev-vdW-DF2 it had the lowest surface energy of 37 endings of 9 low-index faces that aren't polar, each in its smallest cell, at chemical potentials midway between those of the film's equilibria with its two neighbouring solids. In rev-vdW-DF2's tests of this slab with Cl, CO and an adatom, a finer k-mesh than the energies' moved an energy of adsorption by up to 0.02 eV (1.4%), and more held layers by 0.11 eV (9.7%), where the percentages are of those energies' mean size.", "method": "Plane-wave PAW DFT in our DFT code. rev-vdW-DF2 made the structures and vibrations, from starts that learned potentials proposed, and r²SCAN+rVV10, optB88-vdW and RPBE are single points on those structures. optB88-vdW is close kin to rev-vdW-DF2, so their agreement shows little. RPBE has no dispersion, so it binds large fragments too weakly, to the slab and to each other. A star marks what is adsorbed. Energies are electronic, with no zero-point energy unless they say so. PET-MAD ran with D3 dispersion. The slab is Pt48Si48, with its lowest 48 atoms held, in a cell of 1.58 nm² by 27.5 Å, with a dipole correction. Its k-mesh is 2×2 shifted for structures and 2×2 shifted for energies, which are extrapolated from a Gaussian smearing of 0.2 eV. Each energy had a search for lower electronic states. rev-vdW-DF2's also tested for a magnet, and the other methods have spin only where it found one. In a bond or a structure the slab's atoms are marked (s) and the layer's (l), and z is from the slab's highest atom under the layer alone. Atoms count as bonded within 1.22 times the sum of their covalent radii plus 0.1 Å, and hollows of different stacking aren't told apart. Wavenumbers are with the slab held still, so by the reduced mass the stretch of a bond to one of its atoms is too low, by up to about half where that atom is much the lighter. The layer is held still too, so the stretch of a heavy atom's bond to one of its light atoms can be several times too low. The layer's copies are spectators, and whatever the equation names is added to them. Every structure has that same count, which stay whole on the slab but are arranged anew, and its energy is taken against the layer alone, as its own search arranged it, which needn't be the lowest way. What is added can squeeze the spectators into the rest of a small cell, which can cost more than on a wide face at this coverage. Only a metal atom that is added, bare or in a complex, may bond to spectators, and not if one of its ligands is their like. Any other bond to one counts as another species, and so as another step. Whether such a layer would form, or last at a process's temperature, isn't tested here. Each reactant and product is at its lowest found, in a cell of its own with the whole layer. But Si3H8* was sought by landing the free molecule, so a lower form may lie behind a barrier. A path may pass through such a form, and the values still count from the given one.", "the_layer_alone_in_rev-vdW-DF2": {"copies_by_their_bonds": {"P to 1 Pt": 3, "P to 1 Si": 2, "P to 2 Si": 2}}, "search": "The learned potential PET-MAD began 18 scans and 40 guesses with the bonds half made, tried tops in 96 further arrangements of the spectators, and refined the lowest. DFT tried 1 of its lowest paths, and a lower one may exist. Moves between sites, of the spectators too, are taken to be faster than the step.", "known_errors": ["Against 15 barriers of small molecules on Ru, Rh, Ir and NiAl, derived from measurements (three are those of functionals that match molecular beams, one of them RPBE), the mean absolute error was 0.41 eV (46% of the mean size) in rev-vdW-DF2, 0.50 (55%) in r²SCAN+rVV10, 0.35 (39%) in optB88-vdW and 0.16 (18%) in RPBE. On average rev-vdW-DF2 put the 7 from the gas 0.56 eV (77%) too low, the 5 splittings on the surface 0.29 eV (31%) too low and the 3 recombinations 0.28 eV (22%) too high. In rev-vdW-DF2, 29 differences between them of over 0.2 eV (0.87 on average) were 58% off, and 86% had the right sign. So rev-vdW-DF2 missed our pass mark (0.2 eV and 25%, with differences under 50% off and 85% right in sign). RPBE met it. Trends between faces are barely tested. No measured case had a halogen, a precursor or a large ligand, or was on Mo or a silicide.", "That check is of clean faces. Among spectators only two values were checked, water's binding among O on Ru and CO's barrier to burning among O on Rh (with 0.44 of a layer, against the measured 0.5), and the mean absolute error was 0.18 eV (20% of the mean size) in rev-vdW-DF2, 0.33 (37%) in r²SCAN+rVV10, 0.18 (21%) in optB88-vdW and 0.27 (30%) in RPBE. These are too few for a pass.", "A lower arrangement may exist. A fragment that is no step's reactant has seldom had such a start.", "Of 161 random states and tops on covered faces, a search twice as long from another seed found one lower by over 0.1 eV for 29 (18%), by 1.12 eV at most, and only a higher one for 25. It found one for 1 of the 2 that had none.", "In 14 random cases with no spin in the narrower cells, VASP's r²SCAN+rVV10 gave the saddles' heights over their two ends within 0.008 eV of this program's on average (1.0% of their mean size), and 0.04 eV at worst."], "outcome": "The top is a saddle that was converged on DFT's forces, with a negative curvature along its mode. DFT relaxations from its two sides gave the structures before and after it. Those could stop at 0.05 eV/Å, so either may be a shelf and no true minimum.", "top_above_the_reactants_eV": {"covered": {"rev-vdW-DF2": 0.26, "r²SCAN+rVV10": 0.08, "optB88-vdW": 0.31, "RPBE": 0.84, "range": "0.76 eV, 204% of their mean size (0.23 eV without RPBE)"}, "clean": {"rev-vdW-DF2": 0.15, "r²SCAN+rVV10": 0.09, "optB88-vdW": 0.21, "RPBE": 0.19}}, "top_above_the_free_molecule_eV": {"covered": {"r²SCAN+rVV10": -0.39, "optB88-vdW": -0.43, "RPBE": 1.36, "signs": "differ, but only by RPBE's"}, "clean": {"rev-vdW-DF2": -0.33, "r²SCAN+rVV10": -0.43, "optB88-vdW": -0.38, "RPBE": 0.48}}, "rise_of_the_top_from_the_clean_face_eV": {"r²SCAN+rVV10": 0.04, "optB88-vdW": -0.05, "RPBE": 0.88, "signs": "differ"}, "rates": {"about": "By transition-state theory, at kT/h over the highest in free energy of the top and the two sides, with no tunnelling, diffusion or count of equivalent paths. Where two fragments meet, a constant is per site, and is to be multiplied by both coverages. The adsorbate's atoms vibrate harmonically on a rigid slab, with imaginary modes and those under 50 cm⁻¹ raised to that, which understates the entropy of what is loosely bound. They leave out the layer's own vibrations and the entropy of its arrangements. The products apart have no energy here, so no rise to them is counted.", "°C": [200, 300, 400], "forward": {"rev-vdW-DF2_zero_point_change_to_the_top_eV": -0.05, "rev-vdW-DF2_prefactor_over_the_top_at_300_°C_per_s": "7.7e+10", "log10_rate_constant_per_s": {"rev-vdW-DF2": [8.6, 9.0, 9.3], "r²SCAN+rVV10": [10.5, 10.6, 10.6], "optB88-vdW": [8.2, 8.6, 9.0], "RPBE": [2.5, 4.0, 5.0], "range": [8.0, 6.6, 5.6], "range_without_RPBE": [2.3, 2.0, 1.6]}}, "from_the_gas": {"about": "Of an ideal gas that is trapped at every collision, and then either leaves or takes this step, on 15 sites a nm². It assumes a free way to where the path begins, which may be a ready hole in the layer, so the real chance may be orders of magnitude lower.", "collisions_per_site_and_s_at_10_Pa": [8400.0, 7600.0, 7000.0], "log10_chance_per_collision_if_the_way_in_is_free": {"rev-vdW-DF2": [-3.0, -3.4, -3.6], "r²SCAN+rVV10": [-1.5, -2.1, -2.6], "optB88-vdW": [-1.1, -1.8, -2.3], "RPBE": [-20.2, -17.5, -15.7], "range": [19.1, 15.7, 13.4], "range_without_RPBE": [1.9, 1.6, 1.3]}}}, "in_rev-vdW-DF2": {"apart": {"Si3H8*": "it lies clear of the slab", "H*": "H to 1 Si"}, "along_the_path": {"before": {"eV_against_the_top_on_the_structures_mesh": -0.27, "parting_Si5–H6_Å": 1.51, "bonded": "it lies clear of the slab"}, "top": {"eV_against_the_top_on_the_structures_mesh": 0.0, "parting_Si5–H6_Å": 1.68, "bonded": "H to 1 Si"}, "after": {"eV_against_the_top_on_the_structures_mesh": -1.43, "parting_Si5–H6_Å": 3.25, "bonded": "Si to 1 Si; H to 1 Si"}}, "at_the_top": {"bonds_to_the_slab_Å": {"H6–Si(s)": [1.88]}, "own_bonds_Å": {"Si1–H2": 1.49, "Si1–H3": 1.49, "Si1–H4": 1.49, "Si1–Si5": 2.34, "Si5–H6": 1.68, "Si5–H7": 1.5, "Si5–Si8": 2.38, "Si8–H9": 1.5, "Si8–H10": 1.49, "Si8–H11": 1.49}, "bader_charge_e": -0.01, "bader_charges_e": {"Si1": 1.98, "Si5": 0.99, "Si8": 1.93}, "work_function_eV": {"the_layer_alone": 4.98, "with_it": 5.1}, "wavenumbers_cm-1": "199i 56 69 103 106 130 168 171 292 320 398 427 444 496 524 562 660 695 748 833 858 917 922 929 935 966 2129 2144 2150 2156 2160 2173 2195", "to_the_nearest_spectators_Å": ["H7–F(l) 2.35", "H10–F(l) 2.84", "Si1–F(l) 2.97"], "structure_Å": "Si1 0.00 0.00 3.67; H2 0.38 1.26 4.39; H3 -0.59 -0.95 4.66; H4 -1.02 0.33 2.64; Si5 1.89 -0.98 2.70; H6 2.68 -0.18 1.45; H7 1.77 -2.47 2.79; Si8 3.52 -0.57 4.38; H9 2.78 -0.59 5.67; H10 4.57 -1.63 4.42; H11 4.17 0.76 4.22; Si(s) 3.22 0.49 -0.22; F(l) 2.82 -4.44 2.09; F(l) 5.60 -3.75 2.83; F(l) 0.58 2.28 1.86"}}, "notes": ["In RPBE the reactant lies above the free molecule at this structure, so barriers and rates from that state mean little there."], "notes_on_the_results": {"doubts": ["H*, with the layer, moves an atom of the slab by about 1.25 Å, so it doesn't simply lie on the face as that was cut."]}, "run_times": ["a search for a fragment's layers with the learned potential PET-MAD (144 atoms): 4,446 s on 16 vCPUs (AMD EPYC).", "anneals by molecular dynamics, and relaxations with a learned potential, and not DFT (124 atoms): 162 s on one shared H100.", "relaxations with a learned potential, and not DFT (124 atoms): 2 s on one shared H100.", "rev-vdW-DF2 relaxation of a slab in our DFT code, 5 runs (124 atoms): 294 to 416 s each on 16 vCPUs (AMD EPYC, Intel Xeon).", "rev-vdW-DF2 single point on a slab in our DFT code, with a search for lower electronic states, 4 runs (124 to 135 atoms): 66 to 471 s each on 16 vCPUs (AMD EPYC).", "a search for a fragment's poses with the learned potential PET-MAD (107 atoms): 632 s on 16 vCPUs (AMD EPYC).", "a search for a step's saddles with the learned potential PET-MAD, 2 runs (107 to 135 atoms): 1,278 to 5,541 s each on 16 vCPUs (AMD EPYC, Intel Xeon).", "a search for a fragment's poses among spectators with the learned potential PET-MAD (135 atoms): 772 s on 16 vCPUs (Intel Xeon).", "rev-vdW-DF2 search for a saddle and its ends in our DFT code, with the learned potential PET-MAD choosing the steps (135 atoms): 2,270 s on 16 vCPUs (Intel Xeon).", "r²SCAN+rVV10 single point on a slab in our DFT code, with a search for lower electronic states, 2 runs (124 to 135 atoms): 316 to 622 s each on 16 vCPUs (Intel Xeon).", "optB88-vdW single point on a slab in our DFT code, with a search for lower electronic states, 2 runs (124 to 135 atoms): 102 to 120 s each on 16 vCPUs (Intel Xeon).", "RPBE single point on a slab in our DFT code, with a search for lower electronic states, 2 runs (124 to 135 atoms): 39 to 63 s each on 16 vCPUs (AMD EPYC, Intel Xeon).", "rev-vdW-DF2 force constants of an adsorbate by finite differences in our DFT code, 2 runs (135 atoms): 734 to 1,304 s each on 16 vCPUs (AMD EPYC, Intel Xeon)."]}